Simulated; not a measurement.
{"formula": "Zr2CoNi", "space_group": "P2_1/m", "property": "magnetocrystalline anisotropy and orbital moments", "method": {"name": "r²SCAN with spin–orbit coupling, in the projected form, by second variation, summed by tetrahedra", "program": "dft", "known_error": "On 20 ferromagnetic metals in our tests, given their measured structures and orders, it had the measured easy direction for 16 and the anisotropy constant within a factor of two for 10, but another order can reverse its sign. r²SCAN has no unique form for spins that can tilt. On 60 random magnets with small cells, in the DFT code but with smearing, older PAW data and coarser k-meshes, the spin–orbit part in its multicollinear form, which we trust less, differed from the projected form's by a median of 21%, and had the other sign for 6. In the projected form, second variation came within 10% of self-consistent runs for 56 of the 58 of those that had both."}, "notes": ["The anisotropy is for 0 K, and includes the dipolar energy. We haven't tested the orbital moments against measurements.", "An element's sites are numbered as they come in the structure.", "The remaining notes are on the crystal's structure and ground state.", "r²SCAN puts the magnetic metals Cr, Fe and Co too low in energy beside many of their compounds, so one that has been made can seem unstable, most of all where that element is among its competing phases.", "r²SCAN can give a metal moments that are too large, or that the real one lacks, and can choose the wrong order."], "caution": "The crystal's structure or ground state is in some doubt; see the notes after the results.", "values": {"anisotropy_constant_MJ_per_m3": 0.087, "anisotropy_energy_meV_per_magnetic_atom": 0.035, "easy_axis": "[1 0 0.73]", "hard_axis": "b", "direction_is_clear_of_the_k_point_error": true, "orbital_moments_μB": {"spins along [1 0 0.73]": {"Zr1": -0.003, "Zr2": -0.006, "Co": 0.041, "Ni": 0.004}, "spins along [1 0 −1]": {"Zr1": -0.001, "Zr2": -0.003, "Co": 0.037, "Ni": 0.001}}}, "structure": {"cell": {"a": 5.234, "b": 4.103, "c": 6.396, "beta": 107.71}, "sites": [["Zr", "2e", 0.2208, 0.25, 0.433], ["Zr", "2e", 0.2225, 0.25, 0.9291], ["Co", "2e", 0.6732, 0.25, 0.2903], ["Ni", "2e", 0.6672, 0.25, 0.7941]], "relaxed_in": "r²SCAN", "starting_structure": "a calculated one from the Alexandria database"}, "ground_state": {"method": "r²SCAN", "program": "dft", "energy_above_hull_meV_per_atom": 57, "magnetic_order": "antiferromagnetic"}, "notes_on_the_results": {"notes": ["In the calculated order, spins are parallel out to 4.10 Å, and opposed in all of the Co–Co pairs at 4.15 Å and in all at 4.19 Å. The real crystal's pattern can be another.", "Spin–orbit coupling is added to the collinear state by second variation. In r²SCAN the spin moments within atomic spheres are Zr2 ±0.09, Co ±0.93, Ni ±0.08 μB.", "The easiest direction is [1 0 0.73]. Spins along [1 0 −1] cost 0.0354 meV per magnetic atom more, and along b, the hardest, 0.0420. The barrier between the first two is K = 0.087 MJ/m³, to within about 0.033 from the k-points and how they are summed.", "In meV per magnetic atom, the energy along [1 0 −1] less that along [1 0 0.73] is made of +0.0305 from spin–orbit coupling in second variation with smearing, +0.0043 from removing the smearing and +0.0005 from the dipolar fields between the atoms (without a sample's shape). Half the change in each element's spin–orbit energy is Zr +0.0147, Co +0.0160, Ni −0.0011. That splits what two elements cause together equally between them, and would add up to the first part if second order were exact.", "Orbital moments are means over a site's atoms, projected on orthogonalised (Löwdin) atomic orbitals, in second variation, and positive where parallel to the atom's spin.", "The dipolar part is summed over the spin density of the run without spin–orbit coupling. It leaves out each atom's field on itself, taking an atom to be all the points that lie nearest to it. With touching spheres as the atoms, it would be +0.0004 meV per magnetic atom, in place of +0.0005.", "In its projected form, r²SCAN sees the spin density only along the direction that is being tested, so a tilt of the spins away from that direction has no exchange field.", "The finest k-mesh has 7,776 points. The directions' energies are summed on it by tetrahedra, which have no smearing but converge more slowly with the k-mesh. The density, the spin and orbital moments and the elements' shares have a Gaussian smearing of 0.1 eV. The PAW data and the cutoff, of 561 eV, are the defaults of the DFT code.", "The remaining notes are on the crystal's structure and ground state.", "Another structure of this formula, one from the Materials Project in space group Amm2, lies 9 meV per atom below the crystal."]}, "run_times": {"this_property": ["r²SCAN single point (8 atoms, 288 k-points, spin-polarised): 47 s on 8 vCPUs (Intel Xeon).", "NumPy and SciPy, dipolar sum over the spin density: 2 s on 8 vCPUs (Intel Xeon).", "r²SCAN single point with force-theorem magnetic anisotropy, continued from the converged state, 2 runs (8 atoms, 288 k-points, spin-polarised): 4.1 min (2,304-point k-mesh for the non-self-consistent bands) and 12 min (7,776-point k-mesh for the non-self-consistent bands) on 8 vCPUs (Intel Xeon).", "Together these used 2.2 vCPU-hours."]}}